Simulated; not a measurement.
{"material": "amorphous SiO₂/largely crystalline HfO₂ with an oxide layer of 75% Tc and 25% Be", "family": "dipole layers between amorphous silica and largely crystalline hafnia", "design": {"dopant": "Be", "codopant": "Tc", "share": 75}, "added_cations_1e14_per_cm2": {"Be": 1.81, "Tc": 5.44}, "method": "Learned potentials made this structure. NEP89 quenched the two films, and PET-MAD relaxed them, and then, with every mass set to 25 u, melted the middle of the stack at 5000 K, held it at 3200 K for 4.5 ps, cooled it to 1400 K in 9 ps and then to 100 K, and relaxed it. r²SCAN at 500 eV (PAW, Γ point, dipole correction) then relaxed it for up to 12 steps, towards 0.12 eV/Å. Atoms tagged 0 stayed where the potentials put them, and those tagged 2 moved as one body. The undoped stacks' and crystalline oxides' values were calculated beforehand in the DFT code, with the same PAW files. A threshold shift is the vacuum step of a blank, which is the same stack with a layer of HfO₂, less this stack's. In trials with Tc alone, no chain of bonds joined the silica to the hafnia in 8 of 11 cells. The shift of such a cell is that of two separate faces with the oxide between them, and not of a bonded gate stack.", "check_against_measurements": "This method missed its check: for six elements, differences between mean shifts were 0.32 V off, where 0.25 was allowed and predicting no change gives 0.44. That supports a large change's direction, and not its size. The other quantities are unchecked. No measured shift was compared for Be. No measured shift was compared for Tc.", "limits": "There is no silicon channel, gate metal or fixed charge, and the layer was put at the interface by hand. The potentials have no explicit long-range electrostatics. PET-MAD's energies favour large dipoles more than r²SCAN's do, so it probably exaggerates differences between layers. The slab's free faces can set its gap. The melt's height is fixed by an assumed volume for each oxide, which the added thickness mostly repeats.", "note": "This is one small glass. Its step scatters from glass to glass by 0.6 to 1.2 V, depending on the layer, so only the mean of many is a prediction. A state's shares are as the DFT code divides it among the atoms, and another division would give other shares.", "zero_of_the_shifts": "The blank only adds HfO₂ to HfO₂, which should shift nothing, yet its vacuum step lies 0.26 ± 0.05 V from that of the stack with no layer, for an unknown cause. So the zero of these shifts is unsure by about that much, and those from the blank were mostly more negative than the measured ones.", "r2SCAN": {"vacuum_step_hafnia_less_silica_eV": -1.433, "slab_gap_eV": 0.974, "highest_filled_state_shares": {"O": 0.93, "Si": 0.0, "Hf": 0.06, "Be": 0.01, "Tc": 0.0}, "lowest_empty_state_shares": {"O": 0.48, "Si": 0.0, "Hf": 0.01, "Be": 0.0, "Tc": 0.5}, "threshold_shift_V": -0.491, "largest_force_left_eV_per_angstrom": 0.231, "dopants": {"Be": {"effective_coordination_number": 3.24, "oxygen_bond_angstrom": 1.601, "share_of_its_oxygens_on_Si": 0.17, "share_of_its_oxygens_on_Hf": 0.67}, "Tc": {"effective_coordination_number": 3.84, "oxygen_bond_angstrom": 1.72, "share_of_its_oxygens_on_Si": 0.04, "share_of_its_oxygens_on_Hf": 0.35}}, "Si_O_Si_bridges": 47, "oxygens_on_one_Si": 2, "O_O_bonds": 0}, "structure_from_the_learned_potentials": {"cell_angstrom": [10.5, 10.5, 31.0], "elements": "O O O O O Si O Si O O O O Si O Si O Si O Si O O O O Si O Si Si Si O Si O O O Si O Si Si O Si Si O O Si O O Si O Si O O O O O O O Si Si O O O O Si O O O O O O Si O O Si O O O O Hf O Hf Hf Hf Hf O O O O O O O Hf O O O O O O Hf O Hf Hf O O O O O O Hf O O O O Hf O Hf O O O Hf O Hf O O O O Hf O O O O O Hf Hf Hf O O Hf Hf O O Hf O Hf Hf Hf O Be O O Tc Tc O Be O Tc O O O O O O O Tc O O O Tc O O O O Tc O O O O", "tags": "1110100010101001100111111110100100011111110100100011001110100000010000101121112222212122212111212212111121221121212122222211221222121111121121121111111111111111111111111111111", "positions_angstrom": [[4.187, 1.904, 10.11], [2.52, 7.814, 9.921], [5.634, 5.731, 11.116], [7.817, 4.798, 7.936], [0.161, 3.924, 11.97], [1.522, 1.25, 6.185], [5.402, 3.393, 7.679], [4.64, 0.647, 6.316], [6.355, 9.464, 12.871], [2.52, 8.545, 5.365], [3.839, 4.654, 9.693], [1.077, 5.396, 6.666], [4.434, 0.476, 9.385], [9.558, 6.74, 7.897], [8.636, 4.002, 6.78], [9.47, 0.969, 9.276], [2.708, 7.742, 11.549], [3.071, 0.876, 6.071], [10.462, 2.067, 8.539], [3.888, 8.736, 12.084], [1.32, 8.221, 12.286], [7.682, 6.642, 9.898], [4.478, 0.87, 12.475], [9.679, 5.054, 11.357], [0.176, 1.146, 11.614], [10.185, 8.173, 12.055], [5.054, 9.884, 11.997], [1.106, 8.886, 6.082], [8.114, 4.816, 11.776], [4.436, 5.568, 5.684], [0.708, 10.421, 5.622], [0.778, 2.811, 9.728], [4.964, 9.688, 5.683], [10.241, 6.297, 6.478], [1.336, 2.779, 5.58], [7.457, 8.365, 13.523], [4.203, 5.061, 11.218], [8.201, 0.745, 11.656], [3.888, 2.184, 11.693], [9.545, 0.339, 10.788], [3.139, 6.162, 11.81], [9.691, 4.965, 9.743], [2.011, 4.146, 6.212], [9.856, 9.246, 10.83], [1.316, 8.785, 7.709], [4.153, 4.334, 8.164], [2.31, 2.376, 11.952], [5.995, 3.208, 6.155], [0.04, 7.7, 5.7], [4.352, 5.691, 7.305], [7.967, 0.22, 14.551], [10.004, 6.6, 11.705], [7.597, 3.036, 6.049], [9.241, 5.176, 5.81], [2.996, 10.237, 9.227], [0.86, 2.586, 11.324], [7.155, 6.08, 11.359], [9.753, 3.099, 7.521], [7.173, 7.106, 12.556], [5.626, 4.54, 5.29], [3.855, 8.33, 7.604], [4.02, 8.399, 5.974], [4.667, 7.1, 5.238], [5.421, 1.825, 5.551], [1.115, 1.322, 7.73], [5.376, 10.092, 10.389], [2.792, 3.655, 7.565], [5.012, 0.698, 7.901], [2.661, 8.774, 8.626], [3.067, 4.83, 5.17], [4.419, 3.68, 12.064], [8.626, 5.834, 8.866], [8.992, 10.357, 17.193], [4.656, 3.77, 16.331], [2.246, 2.005, 25.829], [7.466, 1.272, 18.943], [3.859, 4.424, 21.608], [5.818, 0.228, 22.164], [7.495, 8.403, 25.402], [2.244, 5.817, 24.306], [0.495, 8.404, 25.404], [0.496, 3.152, 25.404], [7.496, 6.93, 24.014], [9.558, 8.216, 21.843], [0.494, 9.654, 23.819], [8.567, 7.979, 18.642], [0.496, 1.681, 24.014], [5.746, 7.258, 25.828], [0.496, 4.404, 23.821], [6.09, 7.595, 19.426], [9.243, 9.697, 25.775], [7.134, 3.075, 20.794], [9.212, 5.523, 22.036], [6.632, 9.619, 20.14], [9.244, 2.005, 25.828], [9.278, 0.275, 22.24], [3.996, 8.403, 25.405], [7.494, 1.68, 24.014], [7.905, 9.384, 21.769], [5.744, 5.816, 24.306], [9.942, 2.397, 17.801], [2.11, 3.171, 21.655], [6.596, 6.667, 17.579], [1.04, 0.499, 19.977], [2.245, 7.256, 25.83], [2.235, 8.44, 21.767], [5.744, 0.567, 24.303], [9.245, 7.256, 25.829], [5.556, 5.48, 22.233], [4.49, 2.616, 20.982], [3.993, 4.402, 23.823], [7.261, 5.074, 21.344], [7.494, 9.654, 23.818], [0.5, 4.384, 21.688], [3.993, 9.653, 23.82], [6.546, 9.188, 17.75], [2.242, 9.698, 25.778], [2.244, 0.568, 24.304], [0.495, 6.931, 24.015], [9.245, 0.568, 24.303], [5.745, 2.007, 25.828], [5.744, 4.448, 25.78], [2.594, 5.854, 16.002], [4.056, 0.223, 20.139], [7.495, 3.152, 25.404], [3.995, 1.68, 24.015], [7.433, 7.304, 20.955], [3.995, 6.929, 24.018], [7.493, 4.404, 23.821], [2.242, 4.447, 25.781], [5.886, 1.283, 20.352], [9.245, 5.817, 24.305], [2.339, 6.945, 20.324], [0.643, 8.169, 19.879], [6.778, 2.445, 13.48], [8.584, 2.993, 19.356], [3.954, 9.483, 21.72], [9.244, 4.446, 25.777], [0.041, 6.1, 17.21], [9.559, 6.958, 20.213], [5.745, 9.698, 25.777], [0.532, 9.686, 21.408], [2.556, 1.596, 20.492], [3.995, 3.152, 25.405], [9.468, 2.318, 13.854], [7.054, 5.38, 18.416], [2.234, 5.714, 22.192], [2.362, 0.399, 22.168], [0.049, 5.167, 15.801], [8.112, 9.743, 18.462], [4.915, 2.032, 18.457], [6.421, 7.592, 16.303], [2.897, 7.484, 18.27], [8.111, 1.433, 13.395], [9.064, 10.006, 19.972], [4.736, 7.697, 16.087], [10.012, 3.02, 20.653], [9.096, 8.623, 13.2], [6.315, 1.631, 16.111], [2.17, 2.662, 18.57], [9.014, 4.504, 15.658], [3.084, 7.393, 16.535], [8.482, 5.111, 19.407], [0.646, 5.671, 20.152], [1.451, 0.834, 16.576], [5.754, 2.806, 17.153], [7.174, 7.99, 15.041], [2.096, 8.528, 15.8], [3.401, 5.293, 19.955], [1.165, 3.602, 15.998], [1.093, 2.31, 17.259], [7.105, 3.838, 17.767], [0.319, 6.127, 14.454], [4.397, 7.893, 20.503], [6.102, 5.561, 19.69]]}, "structure_after_r2SCAN": {"cell_angstrom": [10.5, 10.5, 31.0], "elements": "O O O O O Si O Si O O O O Si O Si O Si O Si O O O O Si O Si Si Si O Si O O O Si O Si Si O Si Si O O Si O O Si O Si O O O O O O O Si Si O O O O Si O O O O O O Si O O Si O O O O Hf O Hf Hf Hf Hf O O O O O O O Hf O O O O O O Hf O Hf Hf O O O O O O Hf O O O O Hf O Hf O O O Hf O Hf O O O O Hf O O O O O Hf Hf Hf O O Hf Hf O O Hf O Hf Hf Hf O Be O O Tc Tc O Be O Tc O O O O O O O Tc O O O Tc O O O O Tc O O O O", "tags": "1110100010101001100111111110100100011111110100100011001110100000010000101121112222212122212111212212111121221121212122222211221222121111121121121111111111111111111111111111111", "positions_angstrom": [[4.149, 1.922, 10.094], [2.547, 7.795, 9.903], [5.662, 5.708, 11.252], [7.817, 4.798, 7.936], [0.247, 4.038, 11.955], [1.522, 1.25, 6.185], [5.402, 3.393, 7.679], [4.64, 0.647, 6.316], [6.387, 9.604, 12.834], [2.52, 8.545, 5.365], [3.898, 4.688, 9.697], [1.077, 5.396, 6.666], [4.416, 0.494, 9.373], [9.558, 6.74, 7.897], [8.636, 4.002, 6.78], [9.446, 0.999, 9.242], [2.754, 7.754, 11.52], [3.071, 0.876, 6.071], [10.462, 2.067, 8.539], [3.967, 8.699, 12.061], [1.382, 8.317, 12.228], [7.663, 6.634, 9.895], [4.382, 0.844, 12.444], [9.724, 5.14, 11.361], [0.033, 1.265, 11.66], [10.254, 8.274, 11.974], [5.056, 9.914, 11.96], [1.106, 8.886, 6.082], [8.178, 4.927, 11.85], [4.436, 5.568, 5.684], [0.708, 10.421, 5.622], [0.767, 2.815, 9.731], [4.964, 9.688, 5.683], [10.241, 6.297, 6.478], [1.336, 2.779, 5.58], [7.536, 8.533, 13.433], [4.212, 5.069, 11.237], [8.102, 0.779, 11.528], [3.832, 2.178, 11.676], [9.505, 0.4, 10.751], [3.14, 6.175, 11.812], [9.681, 4.98, 9.758], [2.011, 4.146, 6.212], [9.923, 9.332, 10.746], [1.316, 8.785, 7.709], [4.153, 4.334, 8.164], [2.257, 2.327, 11.952], [5.995, 3.208, 6.155], [0.04, 7.7, 5.7], [4.352, 5.691, 7.305], [8.118, 0.412, 14.421], [10.066, 6.694, 11.662], [7.597, 3.036, 6.049], [9.241, 5.176, 5.81], [2.987, 10.236, 9.238], [0.828, 2.641, 11.328], [7.175, 6.139, 11.39], [9.753, 3.099, 7.521], [7.209, 7.25, 12.513], [5.626, 4.54, 5.29], [3.855, 8.33, 7.604], [4.02, 8.399, 5.974], [4.667, 7.1, 5.238], [5.421, 1.825, 5.551], [1.115, 1.322, 7.73], [5.381, 10.126, 10.364], [2.792, 3.655, 7.565], [5.012, 0.698, 7.901], [2.661, 8.774, 8.626], [3.067, 4.83, 5.17], [4.336, 3.675, 12.068], [8.626, 5.834, 8.866], [9.187, 10.866, 17.023], [4.91, 4.142, 15.975], [2.418, 2.598, 25.626], [7.634, 1.816, 18.72], [4.049, 5.02, 21.371], [5.993, 0.809, 21.944], [7.668, 8.995, 25.198], [2.416, 6.409, 24.103], [0.668, 8.996, 25.201], [0.668, 3.745, 25.201], [7.668, 7.522, 23.81], [9.721, 8.799, 21.657], [0.667, 10.247, 23.616], [8.683, 8.517, 18.489], [0.668, 2.274, 23.811], [5.919, 7.85, 25.625], [0.668, 4.997, 23.618], [6.264, 8.127, 19.277], [9.416, 10.289, 25.572], [7.337, 3.611, 20.625], [9.402, 6.094, 21.84], [6.793, 10.179, 19.912], [9.417, 2.598, 25.624], [9.434, 0.854, 22.017], [4.168, 8.995, 25.202], [7.667, 2.272, 23.81], [8.064, 9.947, 21.578], [5.917, 6.409, 24.103], [10.145, 2.98, 17.565], [2.308, 3.768, 21.447], [6.696, 7.158, 17.46], [1.209, 1.064, 19.782], [2.417, 7.848, 25.627], [2.402, 9.039, 21.588], [5.917, 1.16, 24.1], [9.418, 7.848, 25.626], [5.733, 6.052, 22.047], [4.669, 3.228, 20.682], [4.166, 4.995, 23.62], [7.447, 5.622, 21.201], [7.667, 10.246, 23.615], [0.682, 4.955, 21.49], [4.166, 10.245, 23.617], [6.713, 9.646, 17.508], [2.415, 10.29, 25.575], [2.417, 1.16, 24.101], [0.668, 7.523, 23.812], [9.418, 1.16, 24.1], [5.917, 2.599, 25.625], [5.917, 5.041, 25.577], [2.564, 6.632, 15.806], [4.216, 0.797, 19.951], [7.667, 3.744, 25.201], [4.168, 2.273, 23.812], [7.602, 7.857, 20.805], [4.167, 7.522, 23.814], [7.665, 4.996, 23.618], [2.414, 5.04, 25.578], [6.037, 1.853, 20.134], [9.418, 6.409, 24.102], [2.488, 7.533, 20.172], [0.798, 8.742, 19.709], [6.451, 2.316, 13.281], [8.75, 3.558, 19.181], [4.127, 10.066, 21.536], [9.417, 5.038, 25.574], [0.314, 7.202, 17.194], [9.714, 7.526, 20.033], [5.918, 10.29, 25.574], [0.695, 10.263, 21.223], [2.714, 2.161, 20.314], [4.168, 3.744, 25.202], [9.095, 2.765, 13.59], [7.175, 5.892, 18.29], [2.412, 6.309, 21.978], [2.534, 0.995, 21.976], [0.384, 6.161, 15.87], [8.251, 10.302, 18.274], [5.087, 2.489, 18.168], [6.626, 8.185, 16.288], [3.106, 8.191, 18.108], [7.959, 1.581, 13.222], [9.225, 10.547, 19.766], [4.865, 8.313, 15.918], [10.22, 3.594, 20.417], [9.153, 8.78, 13.077], [6.72, 2.116, 15.95], [2.327, 3.25, 18.384], [9.47, 5.254, 15.949], [3.22, 8.143, 16.38], [8.64, 5.653, 19.222], [0.812, 6.244, 19.956], [1.689, 1.643, 16.211], [5.989, 3.267, 16.908], [7.354, 8.27, 14.98], [2.34, 9.4, 15.722], [3.563, 5.908, 19.731], [1.428, 4.419, 15.966], [1.284, 3.021, 17.038], [7.229, 4.374, 17.61], [0.292, 7.032, 14.45], [4.581, 8.465, 20.363], [6.258, 6.082, 19.573]]}, "run_times": ["melt and quench of 2 cells with the learned potential PET-MAD, 64 runs (175 atoms): 2,237 to 7,540 s each on 4 vCPUs (AMD EPYC, Intel Xeon).", "r²SCAN relaxation, 126 runs (175 atoms): 213 to 1,659 s each on 16 vCPUs (AMD EPYC, Intel Xeon).", "HSE06 single point, 3 runs (175 atoms): 982 to 1,616 s each on 16 vCPUs (AMD EPYC, Intel Xeon)."]}